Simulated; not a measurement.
{"formula": "HoNiAl", "space_group": "P-62m", "property": "surface energy and work function", "of": {"face": "(0 0 0 1)", "terminations": ["Ho3Ni, with Ni2Al3 at 1.89 Å beneath it as cut", "Ni2Al3, with Ho3Ni at 1.89 Å beneath it as cut"]}, "method": {"name": "r²SCAN on a slab", "program": "our DFT code", "known_error": "In our r²SCAN tests, work functions were 0.2 eV too low on average and up to 0.7 (37 faces of 16 crystals), and five elements' mean surface energies within 21% of measurement; compounds' are untested."}, "notes": ["The slab has no spin, so any moment that Ni would take up at the face is left out.", "The surface stress is rough: in our test on one face of a metal, it went from 0.8 to 1.9 N/m with the mesh and the thickness.", "The cut breaks 21.5 Ho–Al (3.06 to 3.16 Å), 14.3 Ho–Ni (2.82 Å) and 7.2 Ni–Al (2.50 Å) bonds per nm², for the two new faces together.", "The slab's two sides differ, so its energy and stress are their means, and any pair of numbers is in the order of the terminations.", "The slab is bare and stoichiometric. A learned potential (PET-OMat) chose its cut and starting positions, from which r²SCAN relaxed it, with its middle held. A reconstruction may have been missed, and no other thickness was tried.", "The remaining notes are on the crystal's structure and ground state.", "A real form can lie above another if it is made at high pressure or temperature. DFT can also misrank two forms, as r²SCAN puts rutile above anatase, and hcp Co above bcc.", "Ho is calculated as trivalent, with its 4f electrons held in the core, so their moment and levels are left out. Its PAW file is pslibrary's, regenerated with an added f projector that was set by agreement with VASP."], "caution": "The crystal's structure or ground state is in some doubt; see the notes after the results.", "structure": {"cell": {"a": 6.956, "c": 3.787}, "sites": [["Ho", "3f", 0.4181, 0, 0], ["Ni", "1a", 0, 0, 0], ["Ni", "2d", "1/3", "2/3", 0.5], ["Al", "3g", 0.7645, 0, 0.5]], "relaxed_in": "r²SCAN", "starting_structure": "a calculated one from the Materials Project", "slab": {"atoms": 27, "thickness_A": 11.4, "surface_cell": {"a": 6.96, "b": 6.96, "gamma": 120.0}}}, "values": {"mean_surface_energy_J_per_m2": 1.7, "work_function_eV": [3.26, 4.36], "mean_tensile_surface_stress_averaged_over_directions_N_per_m": 1.2, "outer_atoms_move_out_from_slab_middle_A": [{"Ho": -0.13, "Ni": -0.21}, {"Ni": -0.07, "Al": -0.05}]}, "ground_state": {"method": "r²SCAN", "program": "our DFT code", "energy_above_hull_meV_per_atom": 7, "magnetic_order_without_4f_moments": "none"}, "notes_on_the_results": {"notes": ["The remaining notes are on the crystal's structure and ground state.", "The crystal lies 7 meV per atom above another structure of this formula, one built by analogy with a form of HoNiGa, in space group Pnma."]}, "run_times": {"this_property": ["The learned potential PET-OMat, first guess at the structure, which DFT may not use (9 atoms): 10 s on 4 vCPUs (AMD EPYC).", "The learned potential PET-OMat, screening and relaxations of candidate slabs, 3 runs (at most 112 atoms): from 23 s (1 face) to 3.2 min (10 faces) on 16 vCPUs, summing to 4.2 min.", "Our DFT code, r²SCAN relaxation in a fixed cell (45 atoms, 25 k-points, cell with vacuum, 5 steps): 64 s on 16 vCPUs (AMD EPYC).", "Our DFT code, r²SCAN single point, 3 runs: from 57 s (9 atoms, 1,320 k-points) to 9.8 min (45 atoms, 49 k-points, cell with vacuum) on 4 vCPUs, summing to 13 min.", "Our DFT code, r²SCAN relaxation in a fixed cell, 2 runs (27 atoms, cell with vacuum): 25 s (36 k-points, 5 steps) and 54 s (60 k-points, 6 steps) on 16 vCPUs (AMD EPYC).", "Our DFT code, r²SCAN single point, 2 runs (27 atoms, cell with vacuum): 31 s (64 k-points) and 46 s (120 k-points) on 16 vCPUs (AMD EPYC).", "Our DFT code, r²SCAN single point (9 atoms, 1,152 k-points): 33 s on 4 vCPUs (AMD EPYC).", "Together these used 3.1 vCPU-hours.", "These runs were for 3 cuts of its faces together."]}}